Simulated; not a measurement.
{"material": "amorphous SiO₂/largely crystalline HfO₂ with an oxide layer of 75% Zr and 25% Pr", "family": "dipole layers between amorphous silica and largely crystalline hafnia", "design": {"dopant": "Pr", "codopant": "Zr", "share": 75}, "added_cations_1e14_per_cm2": {"Pr": 1.81, "Zr": 5.44}, "method": "Learned potentials made this structure. NEP89 quenched the two films, and PET-MAD relaxed them, and then, with every mass set to 25 u, melted the middle of the stack at 5000 K, held it at 3200 K for 4.5 ps, cooled it to 1400 K in 9 ps and then to 100 K, and relaxed it. r²SCAN in our DFT code at 500 eV (PAW, Γ point, dipole correction) then relaxed it for up to 12 steps, towards 0.12 eV/Å. Atoms tagged 0 stayed where the potentials put them, and those tagged 2 moved as one body. The undoped stacks' and crystalline oxides' values were calculated beforehand in our DFT code, with the same PAW files. A threshold shift is the vacuum step of a blank, which is the same stack with a layer of HfO₂, less this stack's. The learned potential is poor for open 4f shells, so it melted La in place of Pr, and only the DFT relaxation tells the two apart. There Pr is trivalent, with its 4f electrons held in the core, so their levels are left out of the gap.", "check_against_measurements": "This method missed its check: for six elements, differences between mean shifts were 0.32 V off, where 0.25 was allowed and predicting no change gives 0.44. That supports a large change's direction, and not its size. The other quantities are unchecked. No measured shift was compared for Pr. No measured shift was compared for Zr.", "limits": "There is no silicon channel, gate metal or fixed charge, and the layer was put at the interface by hand. The potentials have no explicit long-range electrostatics. PET-MAD's energies favour large dipoles more than r²SCAN's do, so it probably exaggerates differences between layers. The slab's free faces can set its gap. The melt's height is fixed by an assumed volume for each oxide, which the added thickness mostly repeats.", "note": "This is one small glass. Its step scatters from glass to glass by 0.6 to 1.2 V, depending on the layer, so only the mean of many is a prediction. A state's shares are as our DFT code divides it among the atoms, and another division would give other shares.", "caution": "Some of these results are doubtful; see the notes after them.", "zero_of_the_shifts": "The blank only adds HfO₂ to HfO₂, which should shift nothing, yet its vacuum step lies 0.26 ± 0.05 V from that of the stack with no layer, for an unknown cause. So the zero of these shifts is unsure by about that much, and those from the blank were mostly more negative than the measured ones.", "threshold_shift_of_all_cells_V": {"mean": -0.261, "standard_error": 0.068, "cells": 128, "mean_from_the_stack_with_no_layer": 0.004}, "r2SCAN": {"vacuum_step_hafnia_less_silica_eV": -1.026, "slab_gap_eV": 3.928, "highest_filled_state_shares": {"Si": 0.0, "O": 0.95, "Hf": 0.04, "Zr": 0.01, "Pr": 0.0}, "lowest_empty_state_shares": {"Si": 0.0, "O": 0.38, "Hf": 0.37, "Zr": 0.25, "Pr": 0.0}, "threshold_shift_V": -0.483, "largest_force_left_eV_per_angstrom": 0.09, "dopants": {"Pr": {"effective_coordination_number": 6.62, "oxygen_bond_angstrom": 2.466, "share_of_its_oxygens_on_Si": 0.47, "share_of_its_oxygens_on_Hf": 0.6}, "Zr": {"effective_coordination_number": 5.54, "oxygen_bond_angstrom": 2.092, "share_of_its_oxygens_on_Si": 0.43, "share_of_its_oxygens_on_Hf": 0.57}}, "Si_O_Si_bridges": 39, "oxygens_on_one_Si": 19, "O_O_bonds": 0}, "structure_from_the_learned_potentials": {"cell_angstrom": [10.5, 10.5, 29.0], "elements": "Si O O O O O O Si O Si O O Si O Si Si O O O O O O O Si O Si Si Si O Si O O Si O Si O O O Si Si O O O O O O Si Si O O O O O O Si Si O O O O O Si Si O O O O Si O Si O Si O Hf Hf O Hf Hf Hf O O Hf Hf O O Hf Hf O Hf O O O O O O O Hf O Hf Hf O O O Hf O O O O O O Hf O O Hf O O O Hf O O O Hf O O O Hf O Hf O O O O O O O Hf Hf O Hf Hf O O O O Zr Pr O Zr O O Zr O O O O Pr O O Zr Zr O O O O Zr O O", "tags": "00010101010100010110011010101001110000010110100111100011001011001011111012222121222122121121212221111221221122111111122222211221112121211221211111111111111111111111111", "positions_angstrom": [[4.192, 7.309, 6.18], [10.113, 2.678, 6.856], [5.676, 0.878, 5.058], [4.868, 4.596, 11.803], [7.445, 2.252, 6.564], [9.988, 10.236, 14.372], [2.158, 2.069, 6.335], [1.329, 7.837, 12.266], [2.629, 6.923, 5.953], [2.449, 1.494, 12.21], [1.363, 6.406, 8.281], [2.539, 5.304, 10.489], [7.486, 5.762, 8.515], [6.693, 7.176, 8.402], [5.198, 10.013, 5.878], [7.786, 0.438, 9.467], [8.448, 8.192, 6.314], [7.758, 5.45, 10.116], [5.511, 3.268, 14.11], [10.499, 6.681, 5.913], [5.989, 3.708, 5.191], [3.896, 3.218, 9.841], [1.494, 7.658, 10.646], [3.377, 1.341, 7.131], [6.194, 8.153, 19.078], [1.363, 6.176, 6.653], [3.102, 7.879, 14.579], [5.959, 2.256, 5.941], [8.042, 6.908, 13.142], [1.162, 3.162, 7.017], [6.44, 9.789, 6.899], [1.078, 0.302, 15.992], [1.301, 6.193, 9.906], [5.992, 10.106, 12.063], [8.837, 1.728, 7.161], [5.156, 6.067, 5.821], [8.263, 9.516, 8.717], [6.666, 4.734, 7.561], [5.213, 7.354, 9.019], [5.016, 3.196, 12.612], [4.788, 8.552, 5.274], [7.688, 0.744, 13.602], [4.866, 5.825, 9.511], [4.737, 2.256, 7.041], [6.181, 0.582, 9.37], [1.644, 3.34, 8.572], [6.424, 5.077, 5.967], [6.944, 0.936, 12.247], [5.124, 9.984, 17.584], [4.609, 8.259, 15.08], [1.772, 5.126, 17.684], [8.926, 6.031, 7.831], [8.643, 1.626, 8.769], [3.774, 10.405, 6.547], [8.865, 3.976, 14.901], [1.12, 10.318, 14.221], [4.245, 7.67, 7.778], [7.83, 5.786, 5.466], [4.909, 8.364, 10.188], [1.404, 4.589, 6.33], [3.206, 0.215, 11.599], [6.357, 5.151, 16.686], [8.938, 6.659, 6.321], [8.978, 0.225, 6.549], [2.75, 7.498, 13.017], [2.813, 1.052, 8.628], [10.461, 5.492, 10.468], [2.496, 2.426, 9.554], [1.672, 2.106, 10.9], [4.053, 4.774, 10.405], [10.446, 7.036, 12.64], [8.029, 9.513, 7.107], [2.335, 8.49, 17.5], [9.566, 1.548, 23.515], [4.318, 9.381, 22.414], [0.82, 7.942, 23.938], [6.067, 1.546, 23.515], [8.069, 2.242, 17.188], [9.566, 6.797, 23.514], [4.254, 9.446, 20.355], [2.568, 8.265, 22.121], [7.816, 9.384, 22.417], [2.568, 6.794, 23.511], [6.416, 5.095, 18.341], [0.814, 5.502, 23.88], [0.817, 4.131, 22.412], [9.307, 4.914, 19.621], [7.812, 5.504, 23.887], [2.653, 1.494, 20.067], [0.628, 1.618, 19.94], [7.818, 2.696, 23.941], [9.744, 1.124, 17.7], [6.068, 3.017, 22.126], [9.416, 2.614, 15.561], [7.818, 7.946, 23.942], [4.316, 7.943, 23.94], [7.816, 4.134, 22.415], [9.568, 9.271, 18.322], [1.082, 6.911, 17.098], [6.009, 10.097, 19.492], [8.027, 9.508, 20.328], [2.567, 3.014, 22.12], [4.315, 2.693, 23.94], [5.97, 6.417, 19.856], [7.812, 0.255, 23.89], [9.555, 0.295, 21.93], [7.429, 4.021, 15.926], [8.051, 6.605, 20.176], [0.82, 2.693, 23.939], [2.563, 0.29, 21.929], [2.528, 5.179, 19.59], [6.943, 6.558, 16.188], [4.568, 4.367, 20.266], [5.981, 3.03, 19.546], [2.667, 3.164, 19.071], [7.602, 0.367, 16.542], [4.875, 4.699, 16.305], [0.818, 9.381, 22.413], [9.566, 8.269, 22.126], [6.062, 0.294, 21.93], [0.814, 0.252, 23.882], [4.317, 4.132, 22.412], [2.564, 5.54, 21.928], [7.558, 1.374, 19.261], [9.234, 3.599, 18.172], [6.067, 6.794, 23.514], [6.061, 5.543, 21.928], [8.551, 6.952, 15.113], [0.687, 4.478, 20.299], [3.857, 6.821, 19.589], [4.318, 0.252, 23.885], [9.726, 6.415, 18.289], [6.068, 8.268, 22.126], [4.799, 1.481, 19.894], [9.555, 5.544, 21.929], [4.809, 2.725, 15.879], [9.509, 0.482, 19.663], [9.567, 3.019, 22.126], [2.567, 1.545, 23.512], [2.592, 8.574, 19.479], [4.317, 5.501, 23.884], [0.691, 9.355, 20.331], [7.649, 3.945, 20.357], [1.265, 7.035, 19.47], [4.785, 10.247, 10.541], [0.951, 2.812, 17.368], [2.255, 6.85, 15.467], [9.49, 9.982, 16.34], [8.137, 0.539, 11.07], [6.007, 2.543, 17.533], [3.088, 10.47, 16.624], [3.044, 2.059, 16.471], [1.537, 1.22, 13.498], [8.713, 4.151, 13.287], [4.82, 0.641, 15.307], [8.83, 9.238, 12.748], [3.524, 2.581, 12.696], [7.873, 8.881, 15.085], [6.024, 9.643, 15.761], [8.966, 5.595, 11.805], [10.106, 7.952, 16.02], [2.476, 9.439, 14.719], [0.926, 9.365, 12.709], [2.572, 0.179, 18.609], [9.593, 7.89, 19.736], [6.061, 2.217, 11.794], [9.68, 5.284, 15.422]]}, "structure_after_r2SCAN": {"cell_angstrom": [10.5, 10.5, 29.0], "elements": "Si O O O O O O Si O Si O O Si O Si Si O O O O O O O Si O Si Si Si O Si O O Si O Si O O O Si Si O O O O O O Si Si O O O O O O Si Si O O O O O Si Si O O O O Si O Si O Si O Hf Hf O Hf Hf Hf O O Hf Hf O O Hf Hf O Hf O O O O O O O Hf O Hf Hf O O O Hf O O O O O O Hf O O Hf O O O Hf O O O Hf O O O Hf O Hf O O O O O O O Hf Hf O Hf Hf O O O O Zr Pr O Zr O O Zr O O O O Pr O O Zr Zr O O O O Zr O O", "tags": "00010101010100010110011010101001110000010110100111100011001011001011111012222121222122121121212221111221221122111111122222211221112121211221211111111111111111111111111", "positions_angstrom": [[4.192, 7.309, 6.18], [10.113, 2.678, 6.856], [5.676, 0.878, 5.058], [4.977, 4.573, 11.707], [7.445, 2.252, 6.564], [9.97, 10.373, 14.159], [2.158, 2.069, 6.335], [1.361, 7.896, 12.148], [2.629, 6.923, 5.953], [2.492, 1.602, 12.204], [1.363, 6.406, 8.281], [2.589, 5.322, 10.493], [7.486, 5.762, 8.515], [6.693, 7.176, 8.402], [5.198, 10.013, 5.878], [7.787, 0.438, 9.474], [8.448, 8.192, 6.314], [7.758, 5.426, 10.093], [5.67, 3.292, 13.988], [10.499, 6.681, 5.913], [5.989, 3.708, 5.191], [3.913, 3.218, 9.796], [1.494, 7.686, 10.535], [3.377, 1.341, 7.131], [6.241, 8.201, 18.79], [1.363, 6.176, 6.653], [3.21, 7.966, 14.371], [5.959, 2.256, 5.941], [8.09, 6.891, 13.002], [1.162, 3.162, 7.017], [6.44, 9.789, 6.899], [1.079, 0.263, 15.83], [1.338, 6.181, 9.89], [5.973, 9.927, 11.895], [8.837, 1.728, 7.161], [5.156, 6.067, 5.821], [8.263, 9.516, 8.717], [6.666, 4.734, 7.561], [5.213, 7.354, 9.019], [5.058, 3.192, 12.545], [4.788, 8.552, 5.274], [7.325, 0.554, 13.68], [4.89, 5.808, 9.448], [4.737, 2.256, 7.041], [6.19, 0.581, 9.334], [1.644, 3.34, 8.572], [6.424, 5.077, 5.967], [6.809, 0.783, 12.216], [5.192, 10.099, 17.26], [4.718, 8.41, 14.798], [1.827, 5.135, 17.441], [8.926, 6.031, 7.831], [8.643, 1.626, 8.769], [3.774, 10.405, 6.547], [8.92, 3.966, 14.735], [1.119, 10.372, 14.101], [4.245, 7.67, 7.778], [7.83, 5.786, 5.466], [4.826, 8.355, 10.164], [1.404, 4.589, 6.33], [3.281, 0.34, 11.599], [6.41, 5.184, 16.478], [8.938, 6.659, 6.321], [8.978, 0.225, 6.549], [2.813, 7.582, 12.82], [2.813, 1.052, 8.628], [10.516, 5.448, 10.434], [2.508, 2.439, 9.546], [1.685, 2.166, 10.895], [4.093, 4.77, 10.361], [10.481, 7.098, 12.551], [8.029, 9.513, 7.107], [2.453, 8.514, 17.27], [9.631, 1.595, 23.261], [4.384, 9.429, 22.16], [0.885, 7.99, 23.685], [6.132, 1.594, 23.262], [8.11, 2.262, 16.994], [9.631, 6.845, 23.26], [4.338, 9.494, 20.094], [2.633, 8.312, 21.868], [7.881, 9.432, 22.164], [2.633, 6.841, 23.257], [6.467, 5.12, 18.127], [0.879, 5.549, 23.627], [0.882, 4.178, 22.159], [9.374, 4.953, 19.37], [7.877, 5.551, 23.634], [2.757, 1.519, 19.835], [0.712, 1.654, 19.655], [7.883, 2.744, 23.688], [9.777, 1.145, 17.497], [6.133, 3.064, 21.872], [9.457, 2.596, 15.372], [7.884, 7.993, 23.688], [4.382, 7.99, 23.686], [7.881, 4.181, 22.162], [9.637, 9.287, 18.093], [1.204, 6.938, 16.86], [6.067, 10.141, 19.164], [8.094, 9.541, 20.072], [2.632, 3.062, 21.867], [4.38, 2.74, 23.686], [6.042, 6.484, 19.612], [7.878, 0.302, 23.636], [9.62, 0.342, 21.677], [7.509, 4.064, 15.757], [8.11, 6.648, 19.916], [0.885, 2.74, 23.685], [2.628, 0.337, 21.675], [2.596, 5.205, 19.346], [7.015, 6.585, 16.003], [4.624, 4.405, 20.033], [6.046, 3.08, 19.327], [2.756, 3.194, 18.847], [7.659, 0.363, 16.386], [4.918, 4.771, 16.088], [0.883, 9.428, 22.16], [9.631, 8.316, 21.872], [6.128, 0.341, 21.676], [0.879, 0.299, 23.629], [4.382, 4.179, 22.159], [2.629, 5.587, 21.675], [7.61, 1.43, 19.028], [9.286, 3.63, 17.948], [6.133, 6.842, 23.261], [6.126, 5.59, 21.674], [8.641, 6.944, 14.978], [0.752, 4.509, 20.043], [3.921, 6.854, 19.35], [4.383, 0.299, 23.632], [9.799, 6.453, 18.044], [6.133, 8.315, 21.873], [4.866, 1.52, 19.649], [9.62, 5.591, 21.675], [4.787, 2.791, 15.71], [9.586, 0.507, 19.435], [9.632, 3.066, 21.872], [2.632, 1.592, 23.259], [2.677, 8.608, 19.241], [4.382, 5.548, 23.63], [0.752, 9.399, 20.084], [7.717, 3.995, 20.118], [1.342, 7.074, 19.212], [4.727, 10.26, 10.428], [1.0, 2.791, 17.247], [2.412, 6.889, 15.252], [9.561, 9.991, 16.144], [8.106, 0.514, 11.106], [6.033, 2.589, 17.303], [3.21, 10.48, 16.406], [3.044, 2.068, 16.287], [1.551, 1.297, 13.444], [8.726, 4.083, 13.121], [4.809, 0.777, 15.03], [8.914, 9.159, 12.618], [3.517, 2.724, 12.725], [8.005, 8.867, 14.868], [6.169, 9.859, 15.322], [8.995, 5.552, 11.727], [10.228, 7.968, 15.788], [2.509, 9.488, 14.528], [0.929, 9.426, 12.558], [2.655, 0.208, 18.383], [9.668, 7.92, 19.497], [5.927, 2.05, 11.726], [9.775, 5.27, 15.184]]}, "notes_on_the_results": {"known_limit": "Where our DFT code holds a lanthanide's 4f shell in the core, it uses pslibrary's PAW files with an added f projector. That projector was set by agreement with VASP, so a repeat in VASP isn't wholly independent. "}, "run_times": ["melt and quench of 2 cells with the learned potential PET-MAD, 64 runs (167 atoms): 2,138 to 7,939 s each on 4 vCPUs (AMD EPYC, Intel Xeon).", "r²SCAN relaxation in our DFT code, 128 runs (167 atoms): 136 to 1,283 s each on 16 vCPUs (AMD EPYC, Intel Xeon).", "HSE06 single point in our DFT code, 4 runs (167 atoms): 531 to 1,352 s each on 16 vCPUs (AMD EPYC, Intel Xeon)."]}